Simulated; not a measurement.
{"formula": "CuBF4", "space_group": "P2_1/c", "property": "electric field gradients and quadrupole couplings", "method": {"name": "r²SCAN", "program": "dft", "known_error": "In our tests on 74 crystals, 83 quadrupole couplings of various elements lay typically 10% from the measured ones, and within 25% four times in five, though small ones can be far off."}, "notes": ["The gradients are for atoms at rest. Vzz is the tensor's principal value of largest size. A coupling is the size of eQVzz/h, for the isotope's tabulated quadrupole moment Q (Stone, IAEA, INDC(NDS)-0833, 2021). A site's number counts its element's sites in the structure's order.", "The remaining notes are on the crystal's structure and ground state.", "r²SCAN puts Cu's and Ag's filled d levels too high, so such a compound's gap is typically 1 to 2 eV too narrow, and can close."], "caution": "Some of these results are doubtful; see the notes after them.", "structure": {"cell": {"a": 4.737, "b": 9.16, "c": 7.299, "beta": 115.96}, "sites": [["Cu", "4e", 0.0208, 0.0301, 0.1761], ["B", "4e", 0.3198, 0.1755, 0.6499], ["F", "4e", 0.0534, 0.1483, 0.4729], ["F", "4e", 0.3044, 0.0986, 0.8166], ["F", "4e", 0.3365, 0.1727, 0.1971], ["F", "4e", 0.4085, 0.6364, 0.8626]], "relaxed_in": "r²SCAN", "starting_structure": "a calculated one from the Alexandria database"}, "values": {"sites": {"Cu": {"Vzz_1e21_V_per_m2": 3.64, "asymmetry": 0.36, "Vzz_axis": "at 85° to its shortest bond (to F)", "isotope": "63Cu", "quadrupole_coupling_size_MHz": 19.4, "highest_NQR_line_MHz": 9.89}, "B": {"Vzz_1e21_V_per_m2": -0.5, "asymmetry": 0.8, "isotope": "11B", "quadrupole_coupling_size_MHz": 0.494, "highest_NQR_line_MHz": 0.272}, "F1": {"Vzz_1e21_V_per_m2": 15.0, "asymmetry": 0.11}, "F2": {"Vzz_1e21_V_per_m2": 15.9, "asymmetry": 0.29}, "F3": {"Vzz_1e21_V_per_m2": 16.0, "asymmetry": 0.32}, "F4": {"Vzz_1e21_V_per_m2": 15.1, "asymmetry": 0.13}}}, "ground_state": {"method": "r²SCAN", "program": "dft", "energy_above_hull_meV_per_atom": 70, "magnetic_order": "none"}, "notes_on_the_results": {"notes": ["By Löwdin's projections, Cu's d orbitals hold 9.80 electrons, and dxy + dx²−y² − (dxz + dyz)/2 − dz² is −0.01, with z along the axis of Vzz. These counts move charge from anions to cations, so they compare only between sites with like neighbours, and to about 0.03 electron. A positive imbalance makes Vzz more positive, but uneven p orbitals, which aren't counted, often outweigh it.", "Where the asymmetry is near 1, Vzz's sign and axis say little."]}, "run_times": {"this_property": ["r²SCAN single point with electric field gradients (24 atoms, 144 k-points): 11 s on 16 vCPUs (AMD EPYC).", "r²SCAN single point (24 atoms, 144 k-points): 15 s on 16 vCPUs (AMD EPYC).", "Together these used 6.9 vCPU-minutes."]}}